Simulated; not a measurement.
{"conductor": "Mo (bcc)", "grain_boundary": "asymmetric 61.9° boundary (1 -5 5)/(-7 -1 1) (Σ17)", "guest": "O", "series": ["O at the asymmetric 61.9° boundary (1 -5 5)/(-7 -1 1) (Σ17) of Mo (bcc)", "1.41 guests per nm² at the asymmetric 61.9° boundary (1 -5 5)/(-7 -1 1) (Σ17) of Mo (bcc)"], "method_of_the_energies": "Plane-wave PAW DFT in our DFT code, at 0 K, without vibrations or spin–orbit coupling. The periodic cell has 276 atoms, and two boundaries about 15 Å apart, which an inversion makes alike. r²SCAN relaxed its atoms (to 0.015 eV/Å, on a coarser mesh, and without the program's test for saddles) and its third vector. The energies are single points on a mesh of 14 k-points in the whole zone, in a single layer along the normal, with a Gaussian smearing of 0.15 eV extrapolated to none, and with the search for lower electronic states on. Those in PBEsol and RPBE are on r²SCAN's structures, scaled evenly to each method's own bulk volume. The plane waves fade out smoothly around 540 eV in r²SCAN, 510 eV in PBEsol and 510 eV in RPBE. The segregation energy is the mean cost of moving a guest to the boundary from the perfect crystal, so a negative one favours the boundary. In the perfect crystal the guest has the lowest of 3 forms that r²SCAN relaxed, in holes that a learned potential proposed or in an atom's place. That cell is fixed, and has 144 sites and 64 k-points. Any of the host's atoms that are gained or lost count at the bulk's energy. The clean boundary has the same cutoffs and k-points.", "method_of_the_resistance": "Landauer transmission at zero bias between two semi-infinite perfect crystals, from plane-wave PAW DFT in our DFT code, in r²SCAN, PBEsol and LAK (the meta-GGA of Lebeda, Aschebrock and Kümmel), all on one structure. The junction's potential comes from a slab of 411 atoms, with about 15 Å or more of each crystal, k-points that span 38 Å or more, a Gaussian smearing of 0.1 eV and no search for lower electronic states. Each crystal's potential comes from a bulk run of its own. The plane waves fade out smoothly around 540 eV in r²SCAN, 510 eV in PBEsol and 570 eV in LAK. The conductance per area, G, is averaged over the electrons' energies at 300 K, with the atoms at rest, and is summed over 38 inequivalent k-points in r²SCAN, on a fixed mesh of 12×6. With G₁ and G₂ the perfect crystals' ballistic conductances, the specific resistance is 1/G − (1/G₁ + 1/G₂)/2, a formula that takes the arriving electrons' directions to be randomised. 1 fΩ m² is 10⁻¹⁵ Ω m². The junction is one boundary of the periodic cell, cut midway to the next on each side, and not relaxed again. The program's second, refined self-consistent run was left out.", "structure_found_by": "The clean boundary is the lowest that r²SCAN relaxed after a search on learned potentials. Each of its repeats was given 2 guests. 2 independent searches, and one more from their best, made 2,397 trials on the learned PET-MAD-XS, many with annealing, that varied the guests' places and the host's atoms. The learned PET-MAD ranked the best, and another learned potential annealed the lowest again. r²SCAN relaxed 7 candidates, and this is the lowest that ended soundly, as the relaxation's mesh ranked them. No larger repeat was tried, and the search kept the boundary to a layer about 10 Å thick. The host could rebuild, so the added resistance includes any change of the host's own form, and the segregation energy any gain that the clean boundary's search had missed.", "tests": "For three lone O and C atoms at such boundaries in Ru and Cu, finer meshes at the boundary changed the segregation energy by at most 0.025 eV (2.5%). A finer sum over k-points, with 15 Å of each crystal in place of 11, changed the added resistance by at most 3% of itself. Thicker grains weren't tested with a guest. Without one, grains about 1.7 times as thick changed the resistance by 7% in MoSi2, by 4% in Cu and by under 2% in seven other conductors. On 15 ordered grain boundaries in 11 conductors, 25 Å of each crystal in the slab changed the resistance by at most 0.5%. As a second code, SIESTA with TBtrans repeated 21 of our smaller general boundaries and faults in PBEsol, on the same structures and by the same formula. Of those, 9 had guests, and all were drawn at random. Our DFT code's whole resistance differed from SIESTA's by a median 0.9%, and by at most 19%.", "lab_check": "We found no usable measurement of what a known amount of an impurity adds to a boundary's resistance. On elemental metals' clean boundaries this method missed its lab check, as in earlier studies, since real polycrystals resisted up to several times as much. These energies haven't been compared with measurements.", "geometry": {"chosen": "At random, from the boundaries with unlike planes on the two sides that fit a small periodic cell, are turned by over 15° and lie over 10° from a symmetric one, leaving out those near Σ3 to Σ11. It stands for a general boundary, but isn't a draw from a real film's.", "lower grain": {"plane": "(1 -5 5)", "along_x": "[0 -1 -1]"}, "upper grain": {"plane": "(-7 -1 1)", "along_x": "[0 -1 -1]"}, "disorientation_deg": 61.9, "that_smallest_equivalent_rotation's_axis_from_the_boundary's_normal_deg": 37, "sigma": 17, "largest_strain_of_either_grain_in_the_plane_percent": 0.0, "r²SCAN_lattice_constants_A": [3.151, 3.151, 3.151]}, "doubts": ["Some of these results are doubtful; see the notes after them."], "guests_per_nm2": 1.41, "segregation_energy_eV": {"r²SCAN": -2.6, "PBEsol": -2.57, "RPBE": -2.48}, "resistance": {"r²SCAN": {"specific_resistance_fOhm_m2": 1.07, "conductance_per_fOhm_m2": 0.5267, "perfect_crystal's_ballistic_conductance_per_fOhm_m2": {"lower grain": 1.17, "upper grain": 1.24}, "percent_of_channels_reflected": {"lower grain": 55.0, "upper grain": 57.4}, "percent_that_must_reflect_for_want_of_a_channel_at_the_same_wavevector_of_this_cell": {"lower grain": 4.0, "upper grain": 9.0}, "change_in_the_resistance_on_every_other_k_point_percent": 0.4}, "PBEsol": {"specific_resistance_fOhm_m2": 1.01, "conductance_per_fOhm_m2": 0.5511, "perfect_crystal's_ballistic_conductance_per_fOhm_m2": {"lower grain": 1.21, "upper grain": 1.28}, "percent_of_channels_reflected": {"lower grain": 54.6, "upper grain": 56.8}, "percent_that_must_reflect_for_want_of_a_channel_at_the_same_wavevector_of_this_cell": {"lower grain": 4.0, "upper grain": 9.0}, "change_in_the_resistance_on_every_other_k_point_percent": 0.0}, "LAK": {"specific_resistance_fOhm_m2": 1.15, "conductance_per_fOhm_m2": 0.4989, "perfect_crystal's_ballistic_conductance_per_fOhm_m2": {"lower grain": 1.13, "upper grain": 1.2}, "percent_of_channels_reflected": {"lower grain": 55.9, "upper grain": 58.4}, "percent_that_must_reflect_for_want_of_a_channel_at_the_same_wavevector_of_this_cell": {"lower grain": 4.0, "upper grain": 10.0}, "change_in_the_resistance_on_every_other_k_point_percent": 0.5}}, "its_range_across_methods_as_percent_of_their_mean": 12.6, "resistivity_that_one_such_boundary_across_a_line_every_10_nm_would_add_uOhm_cm": {"r²SCAN": 10.7, "PBEsol": 10.1, "LAK": 11.5}, "the_clean_boundary": {"r²SCAN_energy_J_m2": 1.98, "specific_resistance_fOhm_m2": {"r²SCAN": 0.952, "PBEsol": 0.899, "LAK": 1.02}}, "added_resistance": {"fOhm_m2": {"r²SCAN": 0.115, "PBEsol": 0.112, "LAK": 0.121}, "as_percent_of_the_clean": {"r²SCAN": 12.1, "PBEsol": 12.4, "LAK": 11.8}, "agreement": "Every method has the resistance rise.", "fOhm_m2_on_every_other_k_point": {"r²SCAN": 0.118, "PBEsol": 0.115, "LAK": 0.112}}, "the_boundary": {"about": "In r²SCAN, against the perfect crystal with as many atoms. An atom is disturbed if its dozen or so nearest neighbours lie, as a root mean square, over 0.27 Å from their places on either side. Those counts, the distances and the holes are of the host's atoms alone. A guest's neighbours reach to 1.25 times its shortest bond to another element, allowing for the atoms' sizes.", "guests": [{"height_over_the_boundary's_plane_A": -0.5, "neighbours_A": [["Mo", 2.04], ["Mo", 2.08], ["Mo", 2.1], ["Mo", 2.14]], "Voronoi_volume_A3": 12.8, "Bader_charge_e": -1.22}, {"height_over_the_boundary's_plane_A": -0.6, "neighbours_A": [["Mo", 2.06], ["Mo", 2.07], ["Mo", 2.09], ["Mo", 2.29], ["Mo", 2.45]], "Voronoi_volume_A3": 12.8, "Bader_charge_e": -1.22}], "the_guest_in_the_bulk": {"sort": "an added atom", "neighbours_A": [["Mo", 1.94], ["Mo", 1.94], ["Mo", 2.12], ["Mo", 2.2], ["Mo", 2.28], ["Mo", 2.42]], "Voronoi_volume_A3": 9.8, "Bader_charge_e": -1.28}, "host's_atoms_gained_by_each_repeat": -1, "with_the_guests": {"repeat's_area_A2": 141.8, "excess_volume_A3_per_A2": 0.31, "disturbed_atoms_per_nm2": 30.3, "thickness_of_their_layer_A": 5.1, "change_in_pairs_within_3.8_A_per_nm2": {"Mo–Mo": -10.6}, "shortest_distances_A": {"Mo–Mo": {"here": 2.39, "in_the_bulk": 2.73}}, "roomiest_hole's_distance_to_its_atoms_A": {"here": 2.39, "in_the_bulk": 1.76}}, "clean": {"repeat's_area_A2": 141.8, "excess_volume_A3_per_A2": 0.24, "disturbed_atoms_per_nm2": 29.6, "thickness_of_their_layer_A": 5.2, "change_in_pairs_within_3.8_A_per_nm2": {"Mo–Mo": -5.6}, "shortest_distances_A": {"Mo–Mo": {"here": 2.39, "in_the_bulk": 2.73}}, "roomiest_hole's_distance_to_its_atoms_A": {"here": 2.19, "in_the_bulk": 1.76}}}, "structure": {"repeat_in_the_plane_A": [[8.9117, 0.0, 0.0], [2.2279, 15.9106, 0.0]], "lower_crystal": {"fills_the_heights_below_A": -0.11, "vectors_A": [[-4.4558, 0.0, 0.0], [-2.2279, -15.9106, 0.0], [2.2279, 1.5599, 0.2206]], "atoms_A": [["Mo", 7.798, 7.955, 0.0]]}, "atoms_between_A": [["Mo", 7.798, 7.956, -0.003], ["Mo", 3.342, 7.954, 0.003], ["Mo", 5.573, 9.508, 0.236], ["Mo", 10.021, 9.508, 0.235], ["Mo", 3.341, 11.059, 0.461], ["Mo", 7.797, 11.065, 0.464], ["Mo", 5.568, 12.621, 0.69], ["Mo", 10.027, 12.621, 0.692], ["Mo", 3.34, 14.181, 0.899], ["Mo", 7.798, 14.182, 0.902], ["Mo", 10.024, 15.748, 1.093], ["Mo", 5.571, 15.747, 1.096], ["Mo", 1.115, 1.413, 1.289], ["Mo", 5.57, 1.415, 1.289], ["Mo", 3.342, 2.985, 1.507], ["Mo", 7.798, 2.984, 1.509], ["Mo", 1.113, 4.547, 1.748], ["Mo", 5.571, 4.548, 1.75], ["Mo", 3.341, 6.092, 1.986], ["Mo", 7.798, 6.092, 1.988], ["Mo", 5.581, 7.641, 2.234], ["Mo", 1.1, 7.64, 2.235], ["Mo", 3.338, 9.197, 2.44], ["Mo", 7.797, 9.195, 2.463], ["Mo", 10.02, 10.75, 2.676], ["Mo", 5.574, 10.753, 2.678], ["Mo", 7.797, 12.312, 2.904], ["Mo", 3.341, 12.309, 2.908], ["Mo", 5.571, 13.867, 3.099], ["Mo", 10.023, 13.864, 3.104], ["Mo", 3.342, 15.432, 3.282], ["Mo", 7.801, 15.433, 3.284], ["Mo", 3.344, 1.104, 3.461], ["Mo", 7.799, 1.108, 3.462], ["Mo", 5.572, 2.683, 3.685], ["Mo", 1.112, 2.683, 3.686], ["Mo", 7.798, 4.255, 3.956], ["Mo", 3.342, 4.239, 3.958], ["Mo", 1.117, 5.786, 4.25], ["Mo", 5.567, 5.784, 4.25], ["Mo", 3.343, 7.299, 4.409], ["Mo", 7.791, 7.332, 4.52], ["Mo", 5.562, 8.886, 4.642], ["Mo", 10.022, 8.886, 4.651], ["Mo", 3.329, 10.462, 4.859], ["Mo", 7.808, 10.449, 4.9], ["Mo", 5.571, 12.011, 5.151], ["Mo", 10.031, 12.009, 5.155], ["Mo", 3.345, 13.572, 5.339], ["Mo", 7.8, 13.568, 5.346], ["Mo", 5.572, 15.124, 5.467], ["Mo", 10.03, 15.126, 5.467], ["Mo", 1.116, 0.794, 5.591], ["Mo", 5.571, 0.793, 5.593], ["Mo", 7.798, 2.385, 5.825], ["Mo", 3.345, 2.389, 5.827], ["Mo", 1.113, 3.947, 6.154], ["Mo", 5.572, 3.956, 6.161], ["Mo", 7.803, 5.432, 6.537], ["Mo", 3.343, 5.44, 6.56], ["Mo", 3.364, 8.422, 6.651], ["Mo", 7.768, 8.603, 6.782], ["Mo", 1.109, 6.938, 6.877], ["Mo", 5.575, 6.961, 6.899], ["Mo", 5.554, 10.125, 7.002], ["Mo", 10.033, 10.039, 7.066], ["Mo", 3.338, 11.699, 7.377], ["Mo", 7.808, 11.735, 7.409], ["Mo", 10.037, 13.354, 7.599], ["Mo", 5.576, 13.363, 7.614], ["Mo", 7.807, 14.956, 7.701], ["Mo", 3.347, 14.958, 7.702], ["Mo", 3.343, 0.587, 7.712], ["Mo", 7.804, 0.589, 7.713], ["Mo", 5.574, 2.011, 7.883], ["Mo", 1.113, 2.021, 7.883], ["O", 9.184, 8.273, 8.249], ["Mo", 7.802, 3.463, 8.368], ["Mo", 3.339, 3.451, 8.371], ["O", 6.579, 8.046, 8.393], ["Mo", 1.121, 4.927, 8.853], ["Mo", 5.568, 4.894, 8.871], ["Mo", 3.387, 9.267, 8.888], ["Mo", 5.588, 11.285, 9.292], ["Mo", 10.052, 11.3, 9.305], ["Mo", 7.801, 6.555, 9.32], ["Mo", 3.359, 6.531, 9.408], ["Mo", 3.356, 13.321, 9.644], ["Mo", 7.815, 13.308, 9.646], ["Mo", 10.028, 15.453, 9.949], ["Mo", 5.596, 15.451, 9.949], ["Mo", 5.679, 8.733, 10.09], ["Mo", 9.972, 8.746, 10.094], ["Mo", 1.119, 2.034, 10.358], ["Mo", 5.584, 2.045, 10.357], ["Mo", 7.819, 10.903, 10.67], ["Mo", 3.363, 10.953, 10.751], ["Mo", 7.81, 4.252, 10.796], ["Mo", 3.348, 4.222, 10.808], ["Mo", 5.588, 13.125, 11.112], ["Mo", 10.041, 13.129, 11.118], ["Mo", 1.129, 6.357, 11.182], ["Mo", 5.578, 6.349, 11.191], ["Mo", 3.357, 15.343, 11.413], ["Mo", 7.813, 15.346, 11.419], ["Mo", 7.82, 8.478, 11.683], ["Mo", 3.359, 8.462, 11.717], ["Mo", 3.354, 1.644, 11.781], ["Mo", 7.811, 1.649, 11.783], ["Mo", 5.595, 10.627, 12.239], ["Mo", 10.037, 10.625, 12.239], ["Mo", 1.128, 3.859, 12.245], ["Mo", 5.579, 3.857, 12.247], ["Mo", 7.815, 12.824, 12.653], ["Mo", 3.357, 12.838, 12.672], ["Mo", 7.812, 6.02, 12.712], ["Mo", 3.354, 6.026, 12.713], ["Mo", 10.034, 15.047, 13.016], ["Mo", 5.59, 15.047, 13.017], ["Mo", 5.59, 8.166, 13.222], ["Mo", 10.037, 8.166, 13.223], ["Mo", 5.584, 1.321, 13.371], ["Mo", 1.125, 1.317, 13.371], ["Mo", 7.814, 10.338, 13.735], ["Mo", 3.357, 10.33, 13.745], ["Mo", 7.811, 3.51, 13.813], ["Mo", 3.354, 3.507, 13.814], ["Mo", 5.587, 12.528, 14.162], ["Mo", 10.04, 12.531, 14.167], ["Mo", 5.584, 5.688, 14.299], ["Mo", 1.129, 5.689, 14.299], ["Mo", 3.357, 14.74, 14.515], ["Mo", 7.811, 14.742, 14.52], ["Mo", 7.812, 7.86, 14.794], ["Mo", 3.357, 7.858, 14.798], ["Mo", 3.354, 1.024, 14.882], ["Mo", 7.812, 1.022, 14.887], ["Mo", 10.04, 10.029, 15.293], ["Mo", 5.586, 10.028, 15.294]], "upper_crystal": {"fills_the_heights_above_A": 15.31, "vectors_A": [[-4.4558, 0.0, 0.0], [2.228, -15.9106, 0.0], [0.0, -6.8634, 0.2206]], "atoms_A": [["Mo", 10.039, 3.189, 15.42]]}}, "notes_on_the_results": {"doubts": ["The host has changed its form, which the added resistance includes. With the guests taken out again, r²SCAN relaxes it to 0.43 eV a repeat above the clean form, where it has 0.965 fΩ m² against the clean form's 0.952."]}, "run_times": ["search for the boundary's low forms, on the learned potentials PET-MAD-XS and PET-MAD, 3 runs: 4,523 to 4,553 s each on 32 vCPUs (AMD EPYC).", "anneals by molecular dynamics, and relaxations with a learned potential, and not DFT (276 atoms): 362 s on one shared H100.", "r²SCAN relaxation of a form of the boundary, in our DFT code, 7 runs (276 to 278 atoms): 21 to 35 s each on one H100.", "r²SCAN single points of the grains' perfect crystals, in our DFT code (1 atoms): 9 s on one H200.", "r²SCAN relaxation of the clean boundary, in our DFT code (274 atoms): 12 s on one H200.", "relaxations of the guest in the perfect crystal's holes, on the learned potential PET-MAD (145 atoms): 72 s on 32 vCPUs (AMD EPYC).", "r²SCAN relaxation of the guest in the perfect crystal, in our DFT code, 3 runs (144 to 145 atoms): 22 to 33 s each on one H200.", "r²SCAN single point of the perfect supercell, in our DFT code, 2 runs (144 atoms): 8 to 79 s each on one H200.", "r²SCAN single point of the guest in the perfect crystal, in our DFT code (145 atoms): 90 s on one H200.", "PBEsol relaxation of the bulk, in our DFT code (1 atoms): 7 s on 16 vCPUs (AMD EPYC).", "PBEsol single point of the guest in the perfect crystal, in our DFT code (145 atoms): 57 s on one H200.", "PBEsol single point of the perfect supercell, in our DFT code (144 atoms): 38 s on one H200.", "RPBE relaxation of the bulk, in our DFT code (1 atoms): 9 s on 16 vCPUs (AMD EPYC).", "RPBE single point of the guest in the perfect crystal, in our DFT code (145 atoms): 58 s on one H200.", "RPBE single point of the perfect supercell, in our DFT code (144 atoms): 38 s on one H200.", "r²SCAN single point of the bicrystal with its guests, in our DFT code (276 atoms): 173 s on one H100.", "r²SCAN single points of the grains' perfect crystals, in our DFT code (1 atoms): 15 s on one H100.", "PBEsol single point of the bicrystal with its guests, in our DFT code (276 atoms): 81 s on one H100.", "PBEsol single points of the grains' perfect crystals, in our DFT code (1 atoms): 26 s on one H200.", "RPBE single point of the bicrystal with its guests, in our DFT code (276 atoms): 85 s on one H100.", "RPBE single points of the grains' perfect crystals, in our DFT code (1 atoms): 10 s on one H200.", "r²SCAN single point of the bicrystal, in our DFT code (274 atoms): 152 s on one H200.", "PBEsol single point of the bicrystal, in our DFT code (274 atoms): 77 s on one H200.", "RPBE single point of the bicrystal, in our DFT code (274 atoms): 82 s on one H200.", "r²SCAN transmission in our DFT code, 2 runs (409 to 411 atoms): 891 to 916 s each on one H100.", "PBEsol transmission in our DFT code (411 atoms): 841 s on one H100.", "LAK transmission in our DFT code (411 atoms): 1,011 s on one H100.", "r²SCAN transmission in our DFT code (410 atoms): 498 s on one H200.", "PBEsol transmission in our DFT code (410 atoms): 430 s on one H200.", "LAK transmission in our DFT code (410 atoms): 513 s on one H200.", "r²SCAN relaxation of the boundary with its guests taken out again, in our DFT code (272 atoms): 31 s on one H100."]}